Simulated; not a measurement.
{"formula": "PrHo3S6", "space_group": "P2_1/m", "property": "point defect", "of": {"defect": "Zr on Ho's site", "site": ["Ho", "2e", 0.1615, 0.25, 0.5871]}, "method": {"name": "r²SCAN supercell at one k-point, searched from several starting structures in PBEsol, corrected for its size, and set against HSE06's band edges", "program": "VASP 6.6.1, with our DFT code for the band edges and the permittivity, and pydefect 0.10.1 for the correction"}, "notes": ["Only the nearest neighbours are listed, so longer bonds may be left out.", "The remaining notes are on the crystal's structure and ground state.", "Pr and Ho are calculated as trivalent, with their 4f electrons held in the core, so those moments and levels are left out. Their PAW files are pslibrary's, regenerated with an added f projector that was set by agreement with VASP.", "The gap in r²SCAN is typically 20 to 30% too narrow, by our tests."], "caution": "Some of these results are doubtful; see the notes after them.", "values": {"host_band_gap_eV": 1.79, "stable_charges": [1, 0], "further_charges_may_be_stable": true, "transition_levels": [{"charges": "+1/0", "above_valence_band_eV": 1.75, "below_conduction_band_eV": 0.04, "kind": "shallow donor"}], "formation_energy_with_fermi_level_at_valence_band_top_eV": {"+1": -1.52, "0": 0.23}, "formation_energy_with_fermi_level_in_mid_gap_eV": -0.63, "growth_for_these_energies": {"favours_the_defect": "most", "chemical_potentials_from_elements_at_0_K_eV": {"Zr": -1.72, "Ho": -3.13}, "in_equilibrium_with": ["solid Zr₂S₃ (structure by analogy)", "solid Pr₄Ho₁₁S₂₂ from the Materials Project", "solid Pr₂ZrS₅ from the Materials Project"]}}, "structure": {"cell": {"a": 11.043, "b": 3.979, "c": 11.321, "beta": 108.8}, "sites": [["Pr", "2e", 0.0497, 0.25, 0.1954], ["Ho", "2e", 0.1615, 0.25, 0.5871], ["Ho", "2e", 0.4421, 0.25, 0.3328], ["Ho", "2e", 0.6797, 0.25, 0.0019], ["S", "2e", 0.1195, 0.25, 0.9635], ["S", "2e", 0.3943, 0.25, 0.558], ["S", "2e", 0.4778, 0.25, 0.1115], ["S", "2e", 0.7332, 0.25, 0.7715], ["S", "2e", 0.8024, 0.25, 0.2514], ["S", "2e", 0.918, 0.25, 0.5928]], "relaxed_in": "r²SCAN", "starting_structure": "a calculated one from the Materials Project"}, "ground_state": {"method": "r²SCAN", "program": "our DFT code", "energy_above_hull_meV_per_atom": 0, "magnetic_order_without_4f_moments": "none"}, "notes_on_the_results": {"notes": ["Charges from +1 to −1 were calculated, in a supercell of 60 atoms whose images lie 11.0 Å apart. There, at one mean-value k-point, away from Γ, VASP relaxed 13 defect structures with PBEsol, and then, with r²SCAN, the best at each charge that the defect held. A relaxation stops, often at its first step in the second functional, once it is predicted to gain under 4 meV more in the first or 8 meV in the second, and that gain is counted. One that runs out of steps may have up to 50 meV left. The size correction (after Kumagai and Oba) uses a static permittivity of 14.3 to 17.0 by axis. Of three sites it is on the one that is lowest at a charge of +1, by 0.04 and 0.12 eV in PBEsol. Its other charges were started only there, and on another site its levels may differ.", "Aligned by the mean electrostatic potential, HSE06's valence-band top lies 0.36 eV below r²SCAN's, and its conduction-band bottom 0.10 eV above r²SCAN's, whose gap is 1.33 eV with the supercell's settings. The 4f electrons of Pr and Ho are held in the core, so any band edge, level or trapping that they would bring is left out. Unless it is said below, a deep level stays put while those edges move, so its depth changes by that edge's shift.", "The level (+1/0) is shallow: no deeper state of its electron was found by a search that began in PBEsol, and a hydrogen-like model with a calculated band mass of 0.69 free-electron masses binds it by roughly 0.039 eV.", "At a charge of +1, it has 6 S at 2.51 to 2.65 Å, where Ho had 6 S at 2.64 to 2.78 Å.", "Where Zr has a partly filled d or f shell, its levels are less sure, since r²SCAN misplaces such a shell. At a charge of −1 the extra electrons spread widely from each of the search's usual starting structures that settled in PBEsol, whose conduction band lies too low. So four distorted starting structures were relaxed again at a k-point where that band lies 0.63 eV higher. None gave a settled structure with those electrons localised in the gap. A DX centre isn't ruled out.", "With the Fermi level at the valence-band top, the formation energy is 2.32 eV at a charge of −1. By these runs that charge is never stable, and in a larger cell the defect may not keep it.", "With the Fermi level less than 1.52 eV above the valence-band top its energy is below zero, so it would form until it had pushed the Fermi level back."], "on_the_method": {"known_error": "Twenty donors' levels were 0.15 eV from measured ones on average, but the seven deeper than 0.1 eV were 0.4 off and the worst 1.4; formation energies were 0.5 eV off for Schottky and Frenkel pairs, nearly all in halides, and a like calculation of neutral oxygen vacancies was 0.8 eV off."}}, "run_times": {"this_property": ["Our DFT code, r²SCAN single point (20 atoms, 20 k-points): 22 s on 4 vCPUs (Intel Xeon).", "Our DFT code, HSE06 single point (20 atoms, 36 k-points): 8.8 min on 32 vCPUs (Intel Xeon).", "Our DFT code, r²SCAN single point with band energies (20 atoms, 48 k-points, bands at 4 k-points): 11 s on 16 vCPUs (Intel Xeon).", "Our DFT code, r²SCAN DFPT Γ-point phonons, permittivity and Born charges with their ground state (20 atoms, 48 k-points, 336-point k-mesh for the field's response in a reduced basis): 14 min on 16 vCPUs (AMD EPYC).", "pydefect, finite-size charge corrections, 14 runs: 2 to 3 s each on 4 vCPUs (AMD EPYC), summing to 37 s.", "Its runs, timed or not, include those on the perfect crystal, and any on an element, but not those behind its hull of competing phases."]}}